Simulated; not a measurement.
{"formula": "CoNb4C2S4", "space_group": "P2/m", "property": "electric field gradients and quadrupole couplings", "method": {"name": "r²SCAN", "program": "dft", "known_error": "In our tests on 74 crystals, none a known magnet or with a U, 83 quadrupole couplings lay typically 10% from the measured ones, but small ones can be far off, and in four salts with nearly degenerate d orbitals Fe's Mössbauer splittings were mostly 1.6 to 3 times too large."}, "notes": ["The gradients are for atoms at rest. Vzz is the tensor's principal value of largest size. A coupling is the size of eQVzz/h, for the isotope's tabulated quadrupole moment Q (Stone, IAEA, INDC(NDS)-0833, 2021). A site's number counts its element's sites in the structure's order.", "The gradients are those of the magnetic state, whose order, uneven filling of the orbitals or slight distortion can give a site a gradient or an asymmetry that the structure's symmetry forbids. Where it makes a site's atoms differ, the largest is given. An NQR line leaves out the hyperfine field of that order, which would split it.", "The remaining notes are on the crystal's structure and ground state.", "r²SCAN can give a metal moments that are too large, or that the real one lacks, and can choose the wrong order.", "r²SCAN puts the magnetic metals Cr, Fe and Co too low in energy beside many of their compounds, so this crystal's energy above the hull may be too high."], "caution": "Some of these results are doubtful; see the notes after them.", "structure": {"cell": {"a": 5.753, "b": 3.326, "c": 8.63, "beta": 102.43}, "sites": [["Co", "1a", 0, 0, 0], ["Nb", "2m", 0.1146, 0, 0.3629], ["Nb", "2n", 0.3698, 0.5, 0.6357], ["C", "1f", 0, 0.5, 0.5], ["C", "1g", 0.5, 0, 0.5], ["S", "2m", 0.2763, 0, 0.8323], ["S", "2n", 0.2269, 0.5, 0.1682]], "relaxed_in": "r²SCAN", "starting_structure": "a calculated one from the Materials Project"}, "values": {"sites": {"Co": {"Vzz_1e21_V_per_m2": 1.03, "asymmetry": 0.81, "isotope": "59Co", "quadrupole_coupling_size_MHz": 10.5, "highest_NQR_line_MHz": 2.08}, "Nb1": {"Vzz_1e21_V_per_m2": -1.23, "asymmetry": 0.19, "Vzz_axis": "at 75° to its shortest bond (to C)", "isotope": "93Nb", "quadrupole_coupling_size_MHz": 9.53, "highest_NQR_line_MHz": 1.58}, "Nb2": {"Vzz_1e21_V_per_m2": -1.33, "asymmetry": 0.51, "Vzz_axis": "at 82° to its shortest bond (to C)", "isotope": "93Nb", "quadrupole_coupling_size_MHz": 10.3, "highest_NQR_line_MHz": 1.68}, "C1": {"Vzz_1e21_V_per_m2": -0.17, "asymmetry": 0.88}, "C2": {"Vzz_1e21_V_per_m2": 0.51, "asymmetry": 0.19}, "S1": {"Vzz_1e21_V_per_m2": 2.72, "asymmetry": 0.26, "isotope": "33S", "quadrupole_coupling_size_MHz": 4.57, "highest_NQR_line_MHz": 2.31}, "S2": {"Vzz_1e21_V_per_m2": -2.83, "asymmetry": 0.33, "isotope": "33S", "quadrupole_coupling_size_MHz": 4.74, "highest_NQR_line_MHz": 2.41}}}, "ground_state": {"method": "r²SCAN", "program": "dft", "energy_above_hull_meV_per_atom": 14, "magnetic_order": "antiferromagnetic"}, "notes_on_the_results": {"notes": ["By Löwdin's projections, Nb1's d orbitals hold 4.02 electrons, and dxy + dx²−y² − (dxz + dyz)/2 − dz² is 0.00, with z along the axis of Vzz; Nb2's d orbitals hold 4.00 electrons, and dxy + dx²−y² − (dxz + dyz)/2 − dz² is +0.02, with z along the axis of Vzz. These counts move charge from anions to cations, so they compare only between sites with like neighbours, and to about 0.03 electron. A positive imbalance makes Vzz more positive, but uneven p orbitals, which aren't counted, often outweigh it.", "At Co, C1, C2, S1 and S2, a coarser mesh of k-points may change the gradient by up to a quarter, or by 0.04 × 10²¹ V/m² where it is small.", "Where the asymmetry is near 1, Vzz's sign and axis say little."]}, "run_times": {"this_property": ["r²SCAN single point with electric field gradients, 2 runs (22 atoms, spin-polarised): 57 s (320 k-points) and 81 s (600 k-points) on 16 vCPUs (AMD EPYC).", "r²SCAN single point (22 atoms, 320 k-points, spin-polarised): 59 s on 16 vCPUs (AMD EPYC).", "Together these used 53 vCPU-minutes."]}}